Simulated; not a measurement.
{"material": "amorphous SiO₂/largely crystalline HfO₂ with an oxide layer of La, at 10.9×10¹⁴ cations/cm²", "family": "thinner and thicker dipole layers between amorphous silica and largely crystalline hafnia", "design": {"dopant": "La", "codopant": null, "share": 50, "cations": 12}, "added_cations_1e14_per_cm2": {"La": 10.88}, "method": "Learned potentials made this structure. NEP89 quenched the two films, and PET-MAD relaxed them, and then, with every mass set to 25 u, melted the middle of the stack at 5000 K, held it at 3200 K for 4.5 ps, cooled it to 1400 K in 9 ps and then to 100 K, and relaxed it. r²SCAN at 500 eV (PAW, Γ point, dipole correction) then relaxed it for up to 12 steps, towards 0.12 eV/Å. Atoms tagged 0 stayed where the potentials put them, and those tagged 2 moved as one body. The undoped stacks' and crystalline oxides' values were calculated beforehand in the DFT code, with the same PAW files. A threshold shift is the vacuum step of a blank, which is the same stack with a layer of HfO₂, less this stack's. The blank's layer has as many cations as this one. What HSE06 adds to the blank is taken from a blank with eight. No cell was tested for whether bonds still join the silica to the hafnia.", "check_against_measurements": "At this dose the method failed its check. With La, Al and Y, mean shifts from the blank were 0.37 V off, where predicting no shift gives 0.29, though the three came out in the measured order. From the stack with no layer, which wasn't the check's zero, they were 0.20 V off. The measured values were interpolated or scaled from other doses, and the other elements and quantities are unchecked at this one. Measured with La alone, in other stacks: −55 mV for each 10¹⁴/cm² (Suarez-Segovia et al., IEEE Electron Device Letters), and −0.35 V from a cap of unknown dose (Sato et al., VLSI Symposium 2008).", "limits": "There is no silicon channel, gate metal or fixed charge, and the layer was put at the interface by hand. The potentials have no explicit long-range electrostatics. PET-MAD's energies favour large dipoles more than r²SCAN's do, so it probably exaggerates differences between layers. The slab's free faces can set its gap. The melt's height is fixed by an assumed volume for each oxide, which the added thickness mostly repeats.", "note": "This is one small glass. Its step scatters from glass to glass by 0.6 to 1.2 V, depending on the layer, so only the mean of many is a prediction. A state's shares are as the DFT code divides it among the atoms, and another division would give other shares.", "zero_of_the_shifts": "The blank only adds HfO₂ to HfO₂, which should shift nothing, yet its vacuum step lies 0.41 ± 0.05 V from that of the stack with no layer, for an unknown cause. So the zero of these shifts is unsure by about that much, and those from the blank were mostly more negative than the measured ones.", "threshold_shift_of_all_cells_V": {"mean": -0.911, "standard_error": 0.063, "cells": 128, "mean_from_the_stack_with_no_layer": -0.501}, "r2SCAN": {"vacuum_step_hafnia_less_silica_eV": -0.422, "slab_gap_eV": 3.946, "highest_filled_state_shares": {"O": 0.89, "Si": 0.01, "Hf": 0.0, "La": 0.1}, "lowest_empty_state_shares": {"O": 0.62, "Si": 0.23, "Hf": 0.01, "La": 0.15}, "threshold_shift_V": -1.456, "largest_force_left_eV_per_angstrom": 0.606, "dopants": {"La": {"effective_coordination_number": 5.22, "oxygen_bond_angstrom": 2.415, "share_of_its_oxygens_on_Si": 0.37, "share_of_its_oxygens_on_Hf": 0.4}}, "Si_O_Si_bridges": 43, "oxygens_on_one_Si": 10, "O_O_bonds": 0}, "structure_from_the_learned_potentials": {"cell_angstrom": [10.5, 10.5, 31.0], "elements": "O O O O O O Si O O O O Si O Si O O O O O O Si Si O O O Si O O Si Si O O Si O O O Si Si O O O Si O Si O Si O O O O O Si Si Si O O Si Si O Si O Si O Si O O O Si O O O Si O O O Hf O O O Hf Hf Hf O O O Hf Hf O O O O O O O O O O O Hf O O Hf O Hf O Hf O O Hf Hf O O Hf O O Hf Hf Hf O O O O O Hf Hf Hf O O O O O O Hf O O O Hf Hf O O Hf Hf O O La O La O O La O La La O O O O La O La La La O La O O O La O O La O O O", "tags": "100011010110110101000100011010111101001101001011100110001101101100100010121122221211212212122221111112212112212121122112222121111212211211122212111111111111111111111111111111", "positions_angstrom": [[10.154, 7.546, 16.366], [0.661, 9.747, 8.227], [6.392, 0.08, 5.962], [7.056, 6.276, 7.851], [3.037, 2.388, 13.99], [6.715, 5.05, 10.118], [3.548, 4.322, 8.473], [5.865, 0.532, 13.518], [1.014, 5.761, 5.604], [2.601, 8.11, 9.288], [0.242, 6.955, 13.065], [2.032, 4.522, 5.903], [3.073, 7.076, 11.759], [6.938, 9.326, 10.009], [0.21, 8.219, 6.109], [8.436, 2.128, 9.458], [8.786, 9.761, 6.951], [3.436, 5.534, 9.552], [6.623, 9.384, 8.376], [3.448, 2.837, 9.121], [7.683, 5.137, 8.782], [2.614, 6.792, 10.28], [4.848, 4.446, 7.504], [6.923, 8.059, 6.026], [3.56, 4.6, 5.251], [10.478, 5.624, 9.43], [5.834, 6.196, 12.297], [0.083, 6.417, 8.015], [1.862, 9.586, 9.371], [8.781, 2.547, 7.976], [1.014, 6.346, 10.394], [3.021, 8.558, 16.207], [5.699, 0.888, 11.959], [1.149, 9.789, 10.785], [0.452, 0.403, 5.848], [9.816, 1.893, 11.543], [10.4, 6.648, 6.405], [6.131, 1.59, 6.529], [1.774, 2.764, 11.735], [10.274, 4.28, 12.518], [1.228, 3.154, 5.454], [10.303, 5.947, 16.042], [7.602, 1.926, 7.088], [0.953, 1.858, 6.415], [0.186, 3.995, 9.861], [5.069, 4.354, 5.897], [8.894, 5.835, 9.707], [7.083, 7.802, 10.625], [7.106, 1.732, 11.649], [2.431, 1.623, 7.024], [10.278, 2.245, 7.469], [3.299, 2.754, 12.434], [8.431, 1.326, 10.82], [3.51, 1.493, 8.216], [5.62, 2.829, 5.577], [5.017, 1.381, 7.682], [9.709, 5.733, 13.13], [7.087, 6.234, 11.238], [8.871, 6.285, 5.919], [5.085, 4.99, 13.196], [4.31, 1.676, 11.707], [7.275, 6.494, 6.26], [8.35, 6.126, 12.281], [0.292, 3.283, 11.325], [2.263, 4.556, 7.515], [8.531, 4.134, 7.844], [8.326, 10.196, 10.499], [10.399, 9.663, 6.781], [6.222, 5.468, 5.505], [3.064, 0.186, 9.026], [4.29, 5.679, 14.432], [7.186, 9.444, 6.841], [6.027, 9.369, 20.395], [4.014, 10.184, 25.737], [1.269, 10.241, 14.116], [0.329, 0.13, 20.259], [9.25, 2.537, 23.735], [7.51, 7.744, 25.691], [7.516, 10.186, 25.74], [5.761, 3.785, 25.319], [5.826, 2.93, 21.577], [7.513, 1.126, 24.214], [9.516, 4.06, 19.855], [0.438, 1.345, 22.054], [4.012, 2.491, 25.687], [2.281, 2.647, 21.555], [4.016, 6.371, 24.214], [9.263, 0.007, 23.926], [8.919, 9.526, 20.685], [4.011, 4.934, 25.745], [9.686, 6.734, 19.933], [2.256, 2.531, 23.734], [0.516, 4.931, 25.749], [9.258, 7.785, 23.734], [5.765, 0.008, 23.922], [9.286, 1.513, 19.977], [2.187, 6.572, 19.966], [5.951, 3.98, 19.663], [3.992, 4.902, 19.505], [2.05, 3.949, 19.834], [1.394, 5.737, 15.702], [5.766, 9.036, 25.312], [5.759, 2.534, 23.731], [5.893, 2.418, 18.125], [7.511, 4.936, 25.749], [9.235, 2.85, 21.604], [7.461, 1.351, 21.954], [0.506, 2.489, 25.69], [9.26, 3.786, 25.324], [5.622, 7.684, 21.517], [5.765, 5.255, 23.93], [3.981, 1.361, 22.096], [7.513, 6.374, 24.219], [4.023, 6.529, 22.14], [7.312, 0.715, 18.212], [2.267, 9.033, 25.312], [0.517, 6.368, 24.217], [7.46, 0.3, 20.163], [3.532, 9.397, 18.863], [2.272, 7.78, 23.727], [7.506, 2.493, 25.692], [4.02, 7.742, 25.685], [9.264, 5.259, 23.937], [2.362, 7.671, 21.656], [4.013, 1.122, 24.212], [0.584, 5.217, 20.434], [0.554, 6.545, 22.118], [5.575, 1.454, 20.022], [7.405, 7.546, 17.807], [0.522, 7.739, 25.684], [6.121, 9.137, 15.858], [2.265, 5.253, 23.927], [9.264, 9.038, 25.317], [4.164, 8.937, 13.684], [7.537, 7.035, 21.905], [0.514, 10.18, 25.743], [9.413, 7.818, 21.56], [4.052, 0.033, 20.406], [5.241, 1.788, 16.3], [2.261, 0.005, 23.923], [0.512, 1.121, 24.217], [2.262, 3.785, 25.32], [3.863, 9.022, 21.678], [5.766, 7.784, 23.727], [6.37, 8.543, 13.687], [3.976, 4.211, 12.262], [8.455, 9.26, 16.595], [6.204, 3.97, 13.705], [0.545, 3.876, 21.936], [9.734, 2.689, 17.705], [5.805, 10.08, 10.934], [3.119, 4.128, 16.204], [10.382, 9.227, 12.6], [9.811, 5.058, 17.299], [8.526, 9.295, 14.078], [4.059, 3.341, 18.158], [3.748, 5.946, 17.752], [7.024, 2.305, 14.949], [7.548, 3.918, 21.795], [0.578, 1.867, 14.421], [7.765, 5.582, 18.984], [5.102, 7.969, 17.719], [9.13, 1.636, 15.655], [1.601, 8.104, 17.864], [4.011, 3.846, 21.444], [9.399, 5.438, 14.705], [7.373, 3.462, 17.325], [2.595, 7.311, 14.007], [5.399, 6.586, 19.857], [0.841, 8.959, 21.24], [3.807, 0.02, 15.153], [0.235, 9.981, 18.371], [2.223, 1.05, 20.182], [1.234, 2.682, 16.366]]}, "structure_after_r2SCAN": {"cell_angstrom": [10.5, 10.5, 31.0], "elements": "O O O O O O Si O O O O Si O Si O O O O O O Si Si O O O Si O O Si Si O O Si O O O Si Si O O O Si O Si O Si O O O O O Si Si Si O O Si Si O Si O Si O Si O O O Si O O O Si O O O Hf O O O Hf Hf Hf O O O Hf Hf O O O O O O O O O O O Hf O O Hf O Hf O Hf O O Hf Hf O O Hf O O Hf Hf Hf O O O O O Hf Hf Hf O O O O O O Hf O O O Hf Hf O O Hf Hf O O La O La O O La O La La O O O O La O La La La O La O O O La O O La O O O", "tags": "100011010110110101000100011010111101001101001011100110001101101100100010121122221211212212122221111112212112212121122112222121111212211211122212111111111111111111111111111111", "positions_angstrom": [[10.25, 6.948, 15.985], [0.661, 9.747, 8.227], [6.392, 0.08, 5.962], [7.056, 6.276, 7.851], [3.051, 2.028, 13.812], [6.669, 4.924, 10.012], [3.548, 4.322, 8.473], [5.773, 0.414, 13.353], [1.014, 5.761, 5.604], [2.611, 8.107, 9.183], [-0.013, 6.499, 12.852], [2.032, 4.522, 5.903], [3.178, 7.236, 11.667], [6.86, 9.267, 9.981], [0.21, 8.219, 6.109], [8.334, 2.151, 9.436], [8.786, 9.761, 6.951], [3.456, 5.54, 9.539], [6.623, 9.384, 8.376], [3.448, 2.837, 9.121], [7.683, 5.137, 8.782], [2.658, 6.839, 10.234], [4.848, 4.446, 7.504], [6.923, 8.059, 6.026], [3.56, 4.6, 5.251], [10.511, 5.582, 9.413], [5.603, 6.049, 12.036], [0.083, 6.417, 8.015], [1.852, 9.566, 9.381], [8.781, 2.547, 7.976], [1.048, 6.354, 10.351], [2.688, 8.01, 16.047], [5.692, 0.921, 11.864], [1.079, 9.636, 10.77], [0.452, 0.403, 5.848], [9.926, 1.633, 11.288], [10.4, 6.648, 6.405], [6.131, 1.59, 6.529], [1.789, 2.655, 11.625], [10.038, 3.918, 12.352], [1.228, 3.154, 5.454], [10.384, 5.345, 15.696], [7.602, 1.926, 7.088], [0.953, 1.858, 6.415], [0.233, 3.952, 9.781], [5.069, 4.354, 5.897], [8.917, 5.819, 9.704], [6.994, 7.723, 10.585], [7.195, 1.662, 11.653], [2.431, 1.623, 7.024], [10.278, 2.245, 7.469], [3.28, 2.7, 12.386], [8.448, 1.219, 10.721], [3.51, 1.493, 8.216], [5.62, 2.829, 5.577], [5.017, 1.381, 7.682], [9.473, 5.301, 13.006], [6.93, 6.096, 11.165], [8.871, 6.285, 5.919], [4.875, 5.135, 13.214], [4.443, 1.895, 11.533], [7.275, 6.494, 6.26], [8.123, 5.74, 12.186], [0.3, 3.091, 11.184], [2.263, 4.556, 7.515], [8.531, 4.134, 7.844], [8.258, 10.115, 10.362], [10.399, 9.663, 6.781], [6.222, 5.468, 5.505], [3.064, 0.186, 9.026], [4.376, 6.266, 14.232], [7.186, 9.444, 6.841], [6.223, 8.909, 19.975], [4.12, 9.648, 25.178], [0.377, 9.221, 13.771], [0.454, -0.32, 19.822], [9.356, 2.002, 23.176], [7.616, 7.208, 25.132], [7.622, 9.651, 25.18], [5.867, 3.249, 24.76], [5.916, 2.421, 21.09], [7.619, 0.591, 23.655], [9.49, 3.572, 19.39], [0.572, 0.837, 21.554], [4.118, 1.955, 25.127], [2.391, 2.131, 21.022], [4.122, 5.836, 23.654], [9.369, -0.528, 23.366], [9.087, 9.064, 20.28], [4.117, 4.399, 25.186], [9.821, 6.296, 19.285], [2.362, 1.995, 23.175], [0.622, 4.395, 25.19], [9.364, 7.249, 23.174], [5.871, -0.528, 23.363], [9.405, 1.038, 19.515], [2.306, 5.993, 19.406], [6.082, 3.546, 19.167], [4.058, 4.327, 19.008], [2.119, 3.385, 19.309], [1.344, 5.017, 15.063], [5.872, 8.5, 24.752], [5.865, 1.999, 23.172], [6.113, 2.019, 17.695], [7.617, 4.4, 25.19], [9.293, 2.39, 21.101], [7.585, 0.848, 21.439], [0.612, 1.953, 25.13], [9.366, 3.25, 24.764], [5.714, 7.154, 20.889], [5.871, 4.72, 23.37], [4.14, 0.858, 21.548], [7.619, 5.839, 23.66], [4.139, 6.0, 21.586], [7.525, 0.373, 17.706], [2.373, 8.497, 24.753], [0.623, 5.833, 23.658], [7.617, -0.177, 19.647], [3.984, 9.336, 17.97], [2.378, 7.244, 23.168], [7.612, 1.957, 25.133], [4.126, 7.206, 25.126], [9.37, 4.723, 23.378], [2.463, 7.069, 21.098], [4.119, 0.586, 23.652], [0.637, 4.645, 19.811], [0.619, 6.024, 21.534], [5.78, 0.985, 19.531], [7.28, 6.897, 16.924], [0.628, 7.204, 25.124], [5.806, 8.928, 15.456], [2.371, 4.717, 23.368], [9.37, 8.502, 24.758], [3.427, 9.332, 13.792], [7.642, 6.501, 21.274], [0.62, 9.644, 25.183], [9.487, 7.268, 20.974], [4.244, -0.427, 19.78], [5.446, 1.599, 15.875], [2.367, -0.531, 23.364], [0.618, 0.585, 23.657], [2.368, 3.249, 24.76], [3.915, 8.438, 20.867], [5.872, 7.248, 23.168], [5.412, 8.435, 13.146], [3.639, 4.277, 12.519], [8.139, 8.621, 15.628], [5.863, 4.072, 13.859], [0.638, 3.374, 21.382], [9.817, 1.927, 17.204], [5.714, 10.088, 10.818], [3.041, 3.448, 15.84], [9.754, 8.512, 11.986], [10.133, 4.452, 17.012], [7.888, 8.487, 13.377], [4.125, 2.646, 17.821], [3.711, 5.177, 17.212], [7.129, 2.288, 14.512], [7.609, 3.418, 21.38], [0.755, 0.941, 13.961], [7.876, 5.136, 18.311], [4.948, 7.194, 16.926], [9.205, 1.26, 14.952], [1.298, 7.681, 17.677], [4.103, 3.336, 20.944], [9.169, 4.944, 14.557], [7.568, 3.087, 16.828], [2.042, 7.338, 13.907], [5.423, 6.129, 19.223], [1.075, 8.356, 20.342], [3.851, -0.209, 15.743], [0.334, 9.774, 17.904], [2.369, 0.526, 19.703], [1.39, 1.74, 16.01]]}, "run_times": ["melt and quench of 2 cells with the learned potential PET-MAD, 64 runs (174 atoms): 2,395 to 6,739 s each on 4 vCPUs (AMD EPYC, Intel Xeon).", "r²SCAN relaxation, 128 runs (174 atoms): 139 to 1,175 s each on 16 vCPUs (AMD EPYC, Intel Xeon).", "HSE06 single point, 4 runs (174 atoms): 492 to 1,382 s each on 16 vCPUs (AMD EPYC, Intel Xeon)."]}